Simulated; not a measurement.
{"formula": "Ba2YbNbO6", "space_group": "Fm-3m", "property": "lattice thermal conductivity", "of": {"temperature_K": 300}, "method": {"name": "harmonic phonons by finite displacements in r²SCAN", "program": "The DFT code for the forces and phonopy 4.13 for the interpolation, with our own scripts for the force constants and sums"}, "notes": ["Its magnetic state has less symmetry than its space group, as has any distortion that comes with it, which can split modes, and where it makes two kinds of one named point, the softer is listed.", "The values leave out spin–orbit coupling.", "The remaining notes are on the crystal's structure and ground state.", "r²SCAN binds trivalent Yb too weakly, by about 0.6 eV for each Yb atom beyond its usual error, and divalent YbCl₂ by 0.4, in our tests against measurement. It also puts Yb's filled 4f levels too high, which narrows the gap of a compound of divalent Yb or closes it.", "Beside the open 4f shell of trivalent Ce, Eu or Yb, the gap in r²SCAN usually opens at the 4f levels, and was 4 to 8 times too narrow in our tests on five oxides.", "With spin–orbit coupling a gap in r²SCAN is usually too narrow, so it needn't be nearer the real one than the gap without.", "r²SCAN can choose the wrong magnetic order, or give one to a crystal that really has none."], "caution": "Some of these results are doubtful; see the notes after them.", "structure": {"cell": {"a": 8.4}, "sites": [["Ba", "8c", 0.25, 0.25, 0.25], ["Yb", "4a", 0, 0, 0], ["Nb", "4b", 0.5, 0.5, 0.5], ["O", "24e", 0.2624, 0, 0]], "relaxed_in": "r²SCAN", "starting_structure": "a calculated one from the Materials Project"}, "values": {"conductivity_W_per_m_K": null}, "ground_state": {"method": "r²SCAN", "program": "dft", "energy_above_hull_meV_per_atom": 0, "magnetic_order": "ferromagnetic", "kind_of_order_is_decided_in_this_method": false}, "notes_on_the_results": {"notes": ["No conductivity was calculated, since the Boltzmann equation needs every phonon to be real.", "Harmonic force constants are symmetric, but those from this crystal's frozen waves depart from that by up to 1.8 eV/Å², where under 0.01 is usual. So the waves' forces are unsound, perhaps because the electrons didn't keep one state as the atoms moved, and they don't show whether the crystal would distort. None of the spectrum's numbers counts as a value.", "There are imaginary modes at 3 of the 4 wavevectors that were calculated. The lowest calculated mode is 251i cm⁻¹ at X. It has 100% of its kinetic energy on O. O moves furthest.", "The remaining notes are on the crystal's structure and ground state.", "A distortion to a lower symmetry strains the crystal by up to 0.2%, which is averaged out in the structure that is given."], "on_the_method": {"known_error": "This calculation's forces are unsound, so the errors that the method had in our tests don't apply to it."}}, "run_times": {"this_property": ["r²SCAN single point, 17 runs (spin-polarised): from 27 s (10 atoms, 8×8×8 k-mesh) to 24 min (20 atoms, 256 k-points) on 16 vCPUs (AMD EPYC), summing to 2.3 h.", "r²SCAN single point, 18 runs (20 atoms, 256 k-points, spin-polarised): 7.6 to 14 min each on 32 vCPUs, summing to 3.1 h.", "r²SCAN single point, with its SCF unconverged, 25 runs (20 atoms, 256 k-points, spin-polarised): 14 to 35 min each on 16 vCPUs (AMD EPYC), summing to 8.2 h.", "PBEsol+U single point, 4 runs (10 atoms, spin-polarised): from 6 s (50 k-points, light settings) to 19 s (4×4×4 k-mesh) on 4 vCPUs (AMD EPYC), summing to 45 s.", "PBEsol+U search for the lowest filling of the orbitals, 2 runs (10 atoms, 16 k-points, spin-polarised, light settings): 5 to 13 s each on 4 vCPUs (AMD EPYC).", "PBEsol+U relaxation (10 atoms, 4×4×4 k-mesh, spin-polarised, 8 steps): 55 s on 4 vCPUs (AMD EPYC).", "PBEsol+U relaxation (10 atoms, 7×7×7 k-mesh, spin-polarised, 2 steps): 20 s on 16 vCPUs (AMD EPYC).", "PBEsol+U single point with band energies, 2 runs (10 atoms, 7×7×7 k-mesh, spin-polarised): 32 s (bands at 24 k-points) and 41 s (bands at 61 k-points) on 4 vCPUs (AMD EPYC).", "PBEsol+U DFPT permittivity and Born charges with their ground state (10 atoms, 5×5×5 k-mesh, 6×6×6 k-mesh for the field's response in a reduced basis, 10×10×10 k-mesh for the sum of the electric susceptibility, spin-polarised): 79 s on 16 vCPUs (AMD EPYC).", "phonopy, phonon spectrum and thermal properties from given force constants (10 atoms): 2 s on 4 vCPUs (AMD EPYC).", "phonopy, phonon density of states from given force constants (10 atoms): 2 s on 4 vCPUs (AMD EPYC).", "Together these used 268 vCPU-hours."]}}